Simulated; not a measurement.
{"formula": "InNb2F11", "space_group": "Ibam", "property": "effective masses", "method": {"name": "r²SCAN without spin–orbit coupling or phonons, as the bare bands' conductivity masses, averaged over each edge's carriers at 300 K", "program": "The DFT code and BoltzTraP2 26.3.1"}, "notes": ["A carrier's mass is the harmonic mean over directions.", "The distance to the next band is the least at one k-point, among the states within 0.1 eV of the edge.", "Values are capped at 50 mₑ. A heavier mass is only rough, and the interpolation's noise can make it far too light.", "Coordinates of k are in the reciprocal axes of the conventional cell.", "The remaining notes are on the crystal's structure and ground state.", "The gap of a halide in r²SCAN is typically 25 to 35% too narrow, by our tests."], "caution": "Some of these results are doubtful; see the notes after them.", "structure": {"cell": {"a": 7.96, "b": 10.23, "c": 12.446}, "sites": [["In", "4a", 0, 0, 0.25], ["Nb", "8j", 0.1107, 0.3153, 0], ["F", "4d", 0.5, 0, 0], ["F", "8j", 0.1316, 0.7094, 0], ["F", "16k", 0.1007, 0.1825, 0.1058], ["F", "16k", 0.2351, 0.4018, 0.1074]], "relaxed_in": "r²SCAN", "starting_structure": "a calculated one from the Alexandria database"}, "values": {"electron_mass_mₑ": 4.2, "electron_masses_by_direction_mₑ": {"along a": 2.3, "along b": 3.6, "along c": "over 50"}, "electron_density_of_states_mass_mₑ": 6.2, "effective_density_of_conduction_states_at_300_K_per_cm3": 3.9e+20, "conduction_bottom_at": "Γ", "distance_to_the_next_conduction_band_eV": 0.0, "hole_mass_mₑ": 4.3, "hole_masses_by_direction_mₑ": {"along c": 2.1, "along b": 6.8, "along a": 12}, "hole_density_of_states_mass_mₑ": 4.9, "effective_density_of_valence_states_at_300_K_per_cm3": 2.7e+20, "valence_top_at": "zone-boundary point k = (0, 0, 1)", "distance_to_the_next_valence_band_eV": 0.01}, "ground_state": {"method": "r²SCAN", "program": "dft", "energy_above_hull_meV_per_atom": 40, "magnetic_order": "none"}, "notes_on_the_results": {"notes": ["Electrons, whose edge lies at Γ: 2.30 mₑ along a, 3.65 along b and 120 along c, with a harmonic mean of 4.19. Their density-of-states mass, with all bands and valleys, is 6.18 mₑ. At the edge's own wavevector, the next band lies 0.05 eV higher. Among the states within 0.1 eV of the edge, that vertical distance falls to zero."], "on_the_method": {"known_error": "We have no test on bands as narrow as its electrons' and holes', whose masses depend strongly on the functional, and whose real carriers often hop as small polarons."}}, "run_times": {"this_property": ["r²SCAN single point with band energies, 5 runs (28 atoms, 3×3×3 k-mesh): from 10 s (bands at 24 k-points) to 42 s (bands at 320 k-points) on 16 vCPUs, summing to 2.3 min.", "BoltzTraP2, band interpolation and Boltzmann transport (28 atoms, 10 bands, 324 irreducible k-points): 5 s on 4 vCPUs (AMD EPYC).", "Together these used 38 vCPU-minutes."]}}